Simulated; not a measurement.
{"formula": "Cs2Tb6N2Te7", "space_group": "C2/m", "property": "band gap under pressure", "method": {"name": "r²SCAN+rVV10, from cells of slightly less and more volume with the shape and atoms relaxed, at 0 K", "program": "our DFT code", "known_error": "In our tests of r²SCAN on nine mostly stiff crystals without moments, the gap's dE/d ln V was on average 1.0 eV from the measured one and its dE/dP 7 meV per GPa, though a soft crystal's error per GPa can be many times that; none of those tests used our PAW files with 4f in the core."}, "notes": ["With 4f held in the core, the band edges are those of the other electrons, and the real crystal may have a 4f level between them.", "The slopes leave out spin–orbit coupling, which can change them.", "The remaining notes are on the crystal's structure and ground state.", "Tb is calculated as trivalent, with its 4f electrons held in the core, so their moment and levels are left out. Its PAW file is pslibrary's, regenerated with an added f projector that was set by agreement with VASP.", "Without spin–orbit coupling, a narrow gap in r²SCAN+rVV10 of a compound of Sb, Te, Hg or Tl can be too wide as well as too narrow.", "With spin–orbit coupling a gap in r²SCAN+rVV10 is usually too narrow, so it needn't be nearer the real one than the gap without.", "The ground state's values with spin–orbit coupling are our DFT code's without it, plus the changes that VASP finds in r²SCAN, since our DFT code can't add it with our PAW files that hold 4f electrons in the core."], "caution": "The crystal's structure or ground state is in some doubt; see the notes after the results.", "structure": {"cell": {"a": 23.922, "b": 4.199, "c": 11.375, "beta": 103.63}, "sites": [["Cs", "4i", 0.0658, 0, 0.6979], ["Tb", "4i", 0.1649, 0, 0.3902], ["Tb", "4i", 0.2155, 0, 0.1298], ["Tb", "4i", 0.4094, 0, 0.863], ["N", "4i", 0.1373, 0, 0.1945], ["Te", "2a", 0, 0, 0], ["Te", "4i", 0.2402, 0, 0.6621], ["Te", "4i", 0.3362, 0, 0.0585], ["Te", "4i", 0.4245, 0, 0.5944]], "relaxed_in": "r²SCAN+rVV10", "starting_structure": "a calculated one from the Materials Project"}, "values": {"gap_slope_with_pressure_meV_per_GPa": -80.1, "gap_slope_with_log_volume_eV": 2.84, "least_direct_gap_slope_with_log_volume_eV": 2.53, "hydrostatic_bulk_modulus_GPa": 35.5}, "ground_state": {"method": "r²SCAN+rVV10", "program": "our DFT code", "energy_above_hull_meV_per_atom": 0, "band_gap_eV": 1.03, "band_gap_with_spin_orbit_eV": 0.89, "magnetic_order_without_4f_moments": "none"}, "notes_on_the_results": {"notes": ["With 2% less and more volume (steps of 0.02 in ln V), and the shape and atoms relaxed, the pressure changes by +0.74 and −0.67 GPa, which is a bulk modulus of 35.5 GPa. Each 1% of volume changes a by 0.47%, b by 0.28% and c by 0.31%, and the angles too.", "The r²SCAN+rVV10 gap changes by −58 meV when squeezed and by +56 meV when stretched, so dE/d ln V is 2.84 eV and dE/dP is −80.1 meV per GPa.", "The least direct gap changes by −51 meV when squeezed and by +50 meV when stretched, so its dE/d ln V is 2.53 eV and its dE/dP is −71.2 meV per GPa.", "The remaining notes are on the crystal's structure and ground state.", "The ground state's band edges weren't searched for again with spin–orbit coupling, so its gap with that may be too wide."]}, "run_times": {"this_property": ["Our DFT code, r²SCAN+rVV10 relaxation in a fixed cell, 7 runs (17 atoms, 96 k-points): from 34 s (3 steps) to 58 s (5 steps) on 16 vCPUs (AMD EPYC), summing to 5.5 min.", "Our DFT code, r²SCAN+rVV10 single point with band energies, 3 runs (17 atoms, bands at 31 k-points): from 14 s to 16 s (both of those: 20 k-points) on 16 vCPUs (AMD EPYC), summing to 46 s.", "Together these used 1.7 vCPU-hours."]}}